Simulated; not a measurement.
{"formula": "RaMg2Se3", "space_group": "Immm", "property": "spin–orbit splittings at the band edges", "method": {"name": "r²SCAN with spin–orbit coupling", "program": "dft", "known_error": "In our tests on 11 semiconductors with no atom heavier than tellurium, r²SCAN's split-off energies were typically 5% under the measured ones (in Carrier and Wei, arXiv:cond-mat/0403409), while its gaps are usually too narrow, and its spin splittings have had only one test against measurement (Sakano et al., arXiv:1205.3005)."}, "notes": ["The bands, and so the gap, were made self-consistent with spin–orbit coupling, with no atom moved.", "The crystal has an inversion, which with time reversal keeps every level twofold, so no band's spins are split.", "Coordinates of k are in the reciprocal axes of the conventional cell.", "The remaining notes are on the crystal's structure and ground state.", "Nearly all the compounds of Ra from which the hull is built are copies of like elements' compounds, so a missing competing phase is likelier than usual.", "The gap in r²SCAN+rVV10 is typically 20 to 30% too narrow, by our tests."], "structure": {"cell": {"a": 4.321, "b": 5.497, "c": 13.601}, "sites": [["Ra", "2a", 0, 0, 0], ["Mg", "4i", 0, 0, 0.31], ["Se", "2c", 0.5, 0.5, 0], ["Se", "4j", 0.5, 0, 0.2012]], "relaxed_in": "r²SCAN+rVV10", "starting_structure": "a guess, made by putting other elements into another crystal's structure, with its cell estimated from like compounds, by learned potentials and a fit to DFT's volumes"}, "values": {"r²SCAN_gap_without_the_coupling_eV": 2.28, "r²SCAN_gap_with_the_coupling_eV": 2.24, "valence_top_at": "Γ", "conduction_bottom_at": "zone-boundary point k = (0, 0, 1)", "valence_spin_splitting_meV": 0, "valence_spin_splitting_coefficient_α_eV_Å": 0, "conduction_spin_splitting_meV": 0, "conduction_spin_splitting_coefficient_α_eV_Å": 0}, "ground_state": {"method": "r²SCAN+rVV10", "program": "dft", "energy_above_hull_meV_per_atom": 18, "magnetic_order": "none"}, "notes_on_the_results": {"notes": ["Without the coupling, neither edge is a threefold level that lies clear of the other bands, so no split-off energy is given."]}, "run_times": {"this_property": ["r²SCAN single point, 2 runs (6 atoms): 6 s (72 k-points) and 22 s (240 k-points) on 4 vCPUs (Intel Xeon).", "r²SCAN single point with band energies, 2 runs (6 atoms, 72 k-points): 12 s (bands at 8 k-points) and 16 s (bands at 78 k-points) on 4 vCPUs (Intel Xeon).", "r²SCAN+SOC single point with band energies (6 atoms, 72 k-points, with a search for the band edges over many further k-points): 77 s on 16 vCPUs (Intel Xeon).", "Together these used 24 vCPU-minutes."]}}